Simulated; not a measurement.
{"formula": "La7BCl12", "space_group": "R-3", "property": "orbital make-up of the electronic states", "method": {"name": "r²SCAN+rVV10, with Löwdin's projections of the states", "program": "our DFT code", "known_error": "In our tests on 61 crystals, our DFT code and VASP agreed within 0.05 eV on a centre and 1 point on a share nine times in ten, but another choice of orbitals often changes a share by 10 to 60% of itself, and typically moves a centre by 0.1 eV, or by 0.3 for an early metal's d and 0.7 for a metal's p."}, "notes": ["Our DFT code projects the states on free atoms' orbitals, made orthogonal by Löwdin's method, and our own script averages over energy, so counts and shares are approximate.", "A shell's centre is the mean energy of the middle 80% of its filled states, over all its element's atoms, and its marks are the means around their 10% and 90% points. Its count includes its share of the bonds, so a formally empty shell has one too.", "Energies are from the Fermi level, and states are counted down to −12 eV, or −17 for La 5d, B 2p and Cl 3p. A shell may have gaps between its marks, so its centre is a mean and needn't be a level. Weight in a distant band can pull a mark far out, and the centre too.", "Densities of states are of both spins, and are converged to about 5%, except beside narrow peaks and in dips. Those at the Fermi level are averaged over about 0.1 eV, so beside a steep edge they take in its tail.", "The rest of the states lies in shells that aren't named, such as most elements' outer s, or in no orbital, as between the atoms. Most metals' empty p shells aren't projected on, so their neighbours' counts and shares take in part of that weight.", "The d shell of La is wide enough to take in part of the neighbours' states, so its weight in the filled states and at the Fermi level can be too high.", "The f shell of La is empty in the free atom, so its count is mixed in from other states, and its weight in the filled states and at the Fermi level depends much on the projection.", "The remaining notes are on the crystal's structure and ground state.", "Without a U, r²SCAN+rVV10 can turn an insulating oxide or halide with moments into a metal.", "r²SCAN+rVV10 can give a metal moments that are too large, or that the real one lacks, and can choose the wrong order."], "structure": {"cell": {"a": 14.642, "c": 9.816}, "sites": [["La", "3a", 0, 0, 0], ["La", "18f", 0.0407, 0.1662, 0.3375], ["B", "3b", 0, 0, 0.5], ["Cl", "18f", 0.0265, 0.584, 0.1636], ["Cl", "18f", 0.046, 0.1853, 0.8455]], "relaxed_in": "r²SCAN+rVV10", "starting_structure": "a calculated one from the Alexandria database"}, "values": {"filled_shells": {"La 5d": {"electrons_per_atom": 1.7, "centre_eV": -3.29, "lower_mark_eV": -6.4, "upper_mark_eV": -0.2}, "La 4f": {"electrons_per_atom": 0.2, "centre_eV": -3.29, "lower_mark_eV": -5.8, "upper_mark_eV": -0.2}, "B 2p": {"electrons_per_atom": 2.4, "centre_eV": -1.12, "lower_mark_eV": -1.3, "upper_mark_eV": -1.0}, "Cl 3p": {"electrons_per_atom": 5.4, "centre_eV": -5.51, "lower_mark_eV": -6.2, "upper_mark_eV": -4.9}}, "states_at_the_fermi_level_per_eV_per_atom": 0.23, "mean_states_per_eV_per_atom_in_ranges_from_the_fermi_level": {"−1.5 to 0 eV": 0.33, "−0.3 to 0 eV": 0.38, "0 to 0.3 eV": 0.29, "0 to 1.5 eV": 0.9}, "shares_at_the_fermi_level_percent": {"La 5d": 82, "La 4f": 9, "Cl 3p": 5, "B 2p": 1, "the rest": 3}, "states_at_the_fermi_level_per_eV_per_atom_of_its_element": {"La 5d": 0.53, "La 4f": 0.061, "B 2p": 0.029, "Cl 3p": 0.02}}, "ground_state": {"method": "r²SCAN+rVV10", "program": "our DFT code", "energy_above_hull_meV_per_atom": 64, "magnetic_order": "ferromagnetic"}, "notes_on_the_results": {"notes": ["Within 1.5 eV of the Fermi level the density of states, per eV and atom and averaged over about 0.1 eV, is highest (2.11) at +1.25 eV. Unaveraged, it is under 0.002, as in a gap or a very light band, from about −4.66 to −1.36 eV."]}, "run_times": {"this_property": ["Our DFT code, r²SCAN+rVV10 single point with density of states (20 atoms, 5×5×5 k-mesh, 9×9×9 k-mesh for the density of states, spin-polarised): 91 s on 16 vCPUs (AMD EPYC)."]}}